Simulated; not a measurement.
{"formula": "CrIrGa2", "space_group": "Fm-3m", "property": "relaxed structure and formation energy", "method": {"name": "r²SCAN", "program": "dft", "known_error": "On magnetic metals in our tests, it missed measured formation enthalpies by 0.08 eV per atom and volumes by 2% on average. Its competing phases and elements may have used any of our builds. Put on one zero, their energies agreed within 0.13 meV per atom in nine of ten, but about one magnetic run in fifty ended in another state."}, "notes": ["A learned potential took the relaxation's first steps, and DFT finished it. No distortion of lower symmetry was looked for, except any that an order of spins or orbitals brings, so the crystal may be unstable against one.", "The values with spin–orbit coupling rest on a further run, with no atom moved and the spins started along c. All the others leave it out.", "The hull is built from a list of measured and predicted phases of these elements, in the same method. Most of those were relaxed by a learned potential and then loosely by DFT, which in a few left the potential's cell as it was.", "In our tests the cohesive energies of 22 transition metals missed by 0.4 eV per atom on average, and a compound carries its elements' errors in proportion.", "The states at the Fermi level are averaged over about 0.1 eV.", "The formation energy is relative to antiferromagnetic bcc Cr, fcc Ir and α-Ga.", "Our list of phases has no other structure of this formula, so none was compared.", "r²SCAN puts the magnetic metals Cr, Fe and Co too low in energy beside many of their compounds, so one that has been made can seem unstable, most of all where that element is among its competing phases. In our tests, the formation energies of CoSb, Co₂P, Zr₂Co, HfCo₂, FeGe, FeSi and Cr₃Si lay about 0.1 to 0.2 eV per atom above measured ones, but those of Pt's alloys with Cr or Fe (CrPt₃, FePt, FePt₃ and Fe₃Pt) lay about as far below.", "r²SCAN can give a metal moments that are too large, or that the real one lacks, and can choose the wrong order."], "caution": "Some of these results are doubtful; see the notes after them.", "values": {"formation_energy_eV_per_atom": -0.34, "energy_above_hull_meV_per_atom": 34, "cohesive_energy_eV_per_atom": 4.41, "band_gap_eV": 0.0, "states_at_fermi_level_per_eV_per_atom": 0.43, "unenhanced_sommerfeld_coefficient_mJ_per_K2_per_mol_of_atoms": 1.01, "density_g_per_cm3": 11.33, "volume_Å3_per_atom": 14.05, "magnetic_order": "ferromagnetic", "kind_of_order_is_decided_in_this_method": true, "net_moment_μB_per_formula_unit": 3.31, "formation_energy_with_spin_orbit_eV_per_atom": -0.331, "band_gap_with_spin_orbit_eV": 0.0, "states_at_fermi_level_with_spin_orbit_per_eV_per_atom": 0.4, "dimensions_of_bonding": 3, "is_polar": false, "nearest_neighbours_Å": {"Cr–Ga": 2.63, "Ir–Ga": 2.63}, "neighbours": {"Cr": "8 Ga at 2.63 Å and 6 Ir at 3.04 Å", "Ir": "8 Ga at 2.63 Å and 6 Cr at 3.04 Å", "Ga": "4 Cr at 2.63 Å, 4 Ir at 2.63 Å and 6 Ga at 3.04 Å"}, "lowest_mixture_of_other_formulas": [{"formula": "IrGa2", "space_group": "Cmcm", "share_of_atoms": 0.75, "formation_energy_eV_per_atom": -0.499, "structure_is_from": "the Materials Project"}, {"formula": "Cr", "share_of_atoms": 0.25}], "energy_above_that_mixture_meV_per_atom": 34}, "structure": {"cell": {"a": 6.081}, "sites": [["Cr", "4a", 0, 0, 0], ["Ir", "4b", 0.5, 0.5, 0.5], ["Ga", "8c", 0.25, 0.25, 0.25]], "relaxed_in": "r²SCAN", "before_relaxation": {"source": "a calculated one from the Alexandria database", "space_group": "Fm-3m", "cell": {"a": 6.124}, "sites": [["Cr", "4a", 0, 0, 0], ["Ir", "4b", 0.5, 0.5, 0.5], ["Ga", "8c", 0.25, 0.25, 0.25]]}}, "notes_on_the_results": {"notes": ["In a separate calculation of its elastic constants at 0 K, a strain lowered the structure's energy, so it came out mechanically unstable. These values are for it undistorted."]}, "run_times": {"relaxation_and_ground_state": ["The learned potential PET-OMat, first guess at the structure, which DFT may not use (4 atoms): 8 s on 4 vCPUs (Intel Xeon).", "r²SCAN single point, 5 runs (spin-polarised): from 7 s (4 atoms, 6×6×6 k-mesh) to 18 s (8 atoms, 512 k-points, light settings) on 4 vCPUs (Intel Xeon), summing to 60 s.", "r²SCAN single point, 4 runs (spin-polarised): from 5 s (8 atoms, 864 k-points) to 17 s (16 atoms, 432 k-points) on 16 vCPUs (AMD EPYC), summing to 39 s.", "r²SCAN relaxation (4 atoms, 9×9×9 k-mesh, spin-polarised, 2 steps): 6 s on 4 vCPUs (Intel Xeon).", "r²SCAN relaxation, 4 runs (spin-polarised): from 6 s (4 atoms, 16×16×16 k-mesh, 5 steps) to 14 s (16 atoms, 196 k-points, 5 steps) on 16 vCPUs (AMD EPYC), summing to 40 s.", "r²SCAN single point with band energies (4 atoms, 16×16×16 k-mesh, bands at 132 k-points, spin-polarised): 14 s on 4 vCPUs (Intel Xeon).", "r²SCAN single point with density of states (4 atoms, 14×14×14 k-mesh, spin-polarised): 30 s on 4 vCPUs (Intel Xeon).", "r²SCAN+SOC single point with density of states (4 atoms, 14×14×14 k-mesh): 14 s on 16 vCPUs (AMD EPYC).", "Together these used 33 vCPU-minutes."]}}